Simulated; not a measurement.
{"formula": "SrLaGa3O7", "space_group": "Cmm2", "property": "Bader charges", "method": {"name": "r²SCAN, with Bader's analysis of the density", "program": "our DFT code", "known_error": "In our tests on over 100 crystals, our DFT code's and VASP's mean charges of an element differed by 0.01 e in the median, and by about 0.3 e at most, in perchlorates, where our DFT code's match a calculation with all the electrons."}, "notes": ["Sites are numbered by element in the order of the structure's list, and are given only where an element's atoms differ by 0.05 e or more.", "A Bader charge is not an oxidation state: in a salt it's usually smaller, and in an alloy it also counts how the atoms share the space.", "Our own script averages the atoms' charges, and gives any maximum of the density on a bond between two like atoms of a non-metal or metalloid to those atoms.", "The remaining notes are on the crystal's structure and ground state.", "The gap in r²SCAN is typically 20 to 30% too narrow, by our tests."], "structure": {"cell": {"a": 11.395, "b": 11.372, "c": 5.336}, "sites": [["Sr", "4e", 0, 0.1616, 0], ["La", "4d", 0.3364, 0, 0.0173], ["Ga", "4c", 0.25, 0.25, 0.51], ["Ga", "4d", 0.144, 0, 0.4751], ["Ga", "4e", 0, 0.3565, 0.5426], ["O", "2a", 0, 0, 0.3273], ["O", "2b", 0, 0.5, 0.7067], ["O", "4d", 0.1485, 0, 0.8119], ["O", "4e", 0, 0.3683, 0.205], ["O", "8f", 0.1264, 0.2918, 0.7114], ["O", "8f", 0.2158, 0.1241, 0.305]], "relaxed_in": "r²SCAN", "starting_structure": "a calculated one from the Alexandria database"}, "values": {"mean_charges_e": {"Sr": 1.66, "La": 2.23, "Ga": 1.89, "O": -1.37}, "charges_of_unlike_sites_e": {"Ga1": 1.92, "Ga2": 1.87, "Ga3": 1.87}, "mean_basin_volumes_Å3": {"Sr": 17.4, "La": 19.0, "Ga": 9.0, "O": 15.7}}, "ground_state": {"method": "r²SCAN", "program": "our DFT code", "energy_above_hull_meV_per_atom": 0, "magnetic_order": "none"}, "run_times": {"this_property": ["Our DFT code, r²SCAN single point with Bader charges (24 atoms, 128 k-points): 20 s on 16 vCPUs (AMD EPYC)."]}}